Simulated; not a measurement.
{"formula": "BaAg2F8", "space_group": "I-4", "property": "large polarons", "method": {"name": "r²SCAN, by Fröhlich's model and Feynman's solution of it, from the band masses, the Born charges and the vibrations at Γ", "program": "dft", "known_error": "In our tests on six simple semiconductors and halides, the electrons' coupling lay within 20% of the value that follows from measurements in five (listed by Devreese, arXiv:cond-mat/0004497) and was half of it in CuCl (whose measured phonon we took from memory), and holes, edges of d or f bands and compounds of Pb, Bi or Po weren't tested."}, "notes": ["Masses are in electron masses, at the polar phonons' energy from each band edge, and α is the Fröhlich coupling. The model leaves out short-range forces, which can trap a carrier whatever its α.", "Here k is in the reciprocal vectors of the cell that is given.", "The remaining notes are on the crystal's structure and ground state.", "In our tests on oxides and fluorides of Cu or Ag that is beyond divalent, the gap in r²SCAN was typically 45 to 65% narrower than HSE06's, which may itself be too wide."], "structure": {"cell": {"a": 9.769, "c": 7.175}, "sites": [["Ag", "8g", 0.1607, 0.2166, 0.6182], ["Ba", "2a", 0, 0, 0], ["Ba", "2c", 0, 0.5, 0.25], ["F", "8g", 0.0213, 0.827, 0.7011], ["F", "8g", 0.041, 0.7822, 0.2878], ["F", "8g", 0.105, 0.6065, 0.9562], ["F", "8g", 0.1577, 0.2482, 0.025]], "relaxed_in": "r²SCAN", "starting_structure": "a guess, made by putting other elements into another crystal's structure, and relaxing or resizing it with learned potentials"}, "values": {"electron_frohlich_coupling": 16.0, "electron_polaron_binding_meV": null, "electron_polaron_mass_m_e": null, "hole_frohlich_coupling": null, "hole_polaron_binding_meV": null, "hole_polaron_mass_m_e": null, "mean_longitudinal_polar_phonon_meV": 25}, "ground_state": {"method": "r²SCAN", "program": "dft", "energy_above_hull_meV_per_atom": 0, "magnetic_order": "none"}, "notes_on_the_results": {"notes": ["ε∞ is 2.84 and ε₀ is 6.44, and 1/ε∞ − 1/ε₀, as a mean over directions, is 0.198. The longitudinal polar modes that screen most lie between 9 and 79 meV. One mean stands for them only roughly.", "Electrons, at the zone-boundary point k = (0.5, 0.5, 0): the conductivity mass is 8.4, and α uses ⟨√m⟩² = 10. Summed over the polar modes, α is 16.03, and with a mean phonon of 25 meV the length √(ħ/2mω) is 3.8 Å. The polaron is bound by 754 meV, and its mass is 14000. With the band's anisotropy, the coupling adds to the polaron's mass, to first order, as α = 22.51 would in a round band. By direction and band, the masses run from about 2.9 to 38 or more, so one mass stands for them only roughly. The polaron's binding and mass count as no value, since so strongly coupled a carrier may well trap itself and hop, which a large polaron's model doesn't describe. Many carriers would lie further from the edge than the band was followed, so the conductivity mass and the polaron's mass are rough. At the zone-boundary point k = (0.5, 0, 0.5) the conduction bands are within 0.03 eV of this edge, which a parabola with that conductivity mass wouldn't be, so the electrons' values are rough.", "Holes, at the zone-boundary point k = (0.5, 0, 0.5): the conductivity mass is 18, and α uses ⟨√m⟩² = 19. Summed over the polar modes, α is 21.75, and with a mean phonon of 25 meV the length √(ħ/2mω) is 2.8 Å. The polaron is bound by 1300 meV, and its mass is 100000. With the band's anisotropy, the coupling adds to the polaron's mass, to first order, as α = 28.63 would in a round band. By direction and band, the masses run from about 5.2 to 99 or more, so one mass stands for them only roughly. The polaron's binding and mass are unsure, since so strongly coupled a carrier may well trap itself and hop, which a large polaron's model doesn't describe. None of these numbers for the holes counts as a value, since in some directions their band turns back short of the energy at which its mass is fitted, so that the fitted masses jump from one direction to the next, and since in r²SCAN another valley at a point near k = (0.54, 0.28, 0), or a flat stretch of the band, lies within 0.05 eV of their edge, and the model leaves that out.", "Each band within 0.12 eV of an edge is calculated out to 0.4 Å⁻¹ from it, and interpolated smoothly between the calculated directions. The conductivity mass is from the carriers' mean squared speed in those bands, by Boltzmann's weights. Their kT is set to two fifths of the phonons' energy, so that a parabolic band's current would be carried at that energy.", "For the coupling and the range of masses, a band is taken as a parabola in each direction, which understates α and the polaron's mass where it flattens further out. Where it doesn't reach the phonons' energy, the parabola is fitted where it comes nearest to that, and is rough. In the coupling, a split-off band counts by its Boltzmann factor at 300 K, or is left out if it's over 0.04 eV away and flat in some direction. A polaron's mass is the conductivity mass times the factor that Feynman's whole solution gives for the ellipsoid that best fits its band."]}, "run_times": {"this_property": ["r²SCAN DFPT Γ-point phonons, permittivity and Born charges with their ground state (22 atoms, 45 k-points, further k-points of its own for the field's response): 1.9 min on 16 vCPUs (Intel Xeon).", "r²SCAN single point with band energies, 2 runs (22 atoms, 32 k-points): 24 s (bands at 91 k-points) and 80 s (bands at 189 k-points) on 16 vCPUs (Intel Xeon).", "r²SCAN single point with band energies, 5 runs (22 atoms, 32 k-points): from 6 s (bands at 1 k-point) to 13 s (bands at 15 k-points) on 4 vCPUs (AMD EPYC), summing to 49 s.", "Together these used 62 vCPU-minutes."]}}